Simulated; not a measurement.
{"formula": "BaCaPtO3", "space_group": "C2/m", "property": "elastic stiffness", "method": {"name": "r²SCAN, from the stresses under strains of about 1% with the atoms relaxed, at 0 K", "program": "dft", "known_error": "In our tests of r²SCAN on semiconductors and insulators without moments, the bulk modulus was typically 6% from the measured one (167 crystals), and the shear modulus 4%, mostly too high (57)."}, "notes": ["The constants are the independent ones, in Voigt's notation, with x along a and y in the plane of a and b.", "The first three moduli are a polycrystal's, as Hill's means of Reuss's and Voigt's bounds, and they give the sound speeds and the Debye temperature. The hydrostatic bulk modulus is a single crystal's, in the limit of zero pressure. The minimum conductivity is Cahill's estimate of what vibrations alone would carry in the same solid fully disordered, at high temperature, and isn't the crystal's.", "An elastically stable crystal can still have unstable vibrations.", "The values leave out spin–orbit coupling.", "The remaining notes are on the crystal's structure and ground state.", "In our tests on compounds of Rh, Ir, Pd, Pt or Au with oxygen or a halogen, the gap in r²SCAN was typically 30 to 50% narrower than HSE06's, which may itself be too wide."], "structure": {"cell": {"a": 13.227, "b": 3.959, "c": 7.354, "beta": 105.84}, "sites": [["Ba", "4i", 0.1439, 0, 0.076], ["Ca", "4i", 0.1497, 0, 0.5693], ["Pt", "4i", 0.4977, 0, 0.7336], ["O", "4i", -0.0006, 0, 0.3041], ["O", "4i", 0.335, 0, 0.6466], ["O", "4i", 0.3418, 0, 0.1931]], "relaxed_in": "r²SCAN", "starting_structure": "a calculated one from the Alexandria database"}, "values": {"bulk_modulus_GPa": 110, "shear_modulus_GPa": 52.3, "young_modulus_GPa": 135, "poisson_ratio": 0.3, "elastically_stable": true, "elastic_constants_GPa": {"C11": 234, "C12": 63.8, "C13": 66.0, "C22": 305, "C23": 56.9, "C33": 137, "C44": 30.4, "C55": 47.9, "C66": 51.6, "C15": 27.5, "C25": 2.1, "C35": 1.6, "C46": 11.4}, "density_g_per_cm3": 7.54, "hydrostatic_bulk_modulus_GPa": 104, "bulk_modulus_bounds_GPa": [104, 117], "shear_modulus_bounds_GPa": [45.9, 58.6], "universal_anisotropy_index": 1.5, "bulk_over_shear_modulus": 2.11, "young_moduli_along_x_y_z_GPa": [183, 275, 113], "linear_compressibilities_along_x_y_z_per_TPa": [2.46, 1.77, 5.38], "longitudinal_sound_speed_km_per_s": 4.89, "transverse_sound_speed_km_per_s": 2.63, "mean_sound_speed_km_per_s": 2.94, "debye_temperature_K": 351, "minimum_lattice_thermal_conductivity_W_per_m_K": 0.91}, "ground_state": {"method": "r²SCAN", "program": "dft", "energy_above_hull_meV_per_atom": 59, "magnetic_order": "none"}, "run_times": {"this_property": ["r²SCAN relaxation in a fixed cell for the elastic constants, 9 runs (12 atoms, 120 k-points): from 10 s (4 steps) to 26 s (6 steps) on 16 vCPUs (AMD EPYC), summing to 2.3 min."]}}